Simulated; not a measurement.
{"material": "amorphous Si₁₇Te₆₇Se₁₆", "family": "selector and phase-change alloys", "design": {"base": "Te", "second": "Se", "second_percent": 16, "third": "Si", "third_percent": 17, "fourth": null, "fourth_percent": 0}, "nominal_atomic_percent": {"Se": 16.0, "Si": 17.0, "Te": 67.0}, "method": "One cell of this glass, which learned potentials quenched from the melt and DFT then relaxed. One cell's values scatter about the glass's. The melts were cooled under a load, which was chosen to bring six trial glasses near their measured densities. So fast a quench leaves more disorder than a real glass has, and the composition may really crystallise or unmix. VASP then calculated the cells in r²SCAN+rVV10 at one k-point, without spin. A cell counts as relaxed if no force is over 0.15 eV/Å. A learned potential proposes how the ions follow a strain or a field, and directions in which it slides are pinned. That can leave one cell's modulus a fifth too high. The moduli are Voigt's averages, an upper bound. Neighbours are counted within 0.4 Å of the sum of their covalent radii but not across four-membered rings, and their means are over the atoms. The mean bond length averages each kind of bond's median. The formation energy is from the elements' crystals and molecules, whose runs had their own cutoff and k-meshes, with no correction. The electrons' responses are plain r²SCAN's. The spectrum is of independent electrons on a finer mesh, with the empty bands raised by HSE06's shift. Tauc's line is fitted where α is 100,000 to 400,000 per cm. The index is at 1550 nm, from that spectrum alone. The index leaves out the defects' absorption, below the Tauc gap or under 0.25 eV in r²SCAN. A nearly gapless cell's index can be a fifth from the others'.", "check_against_measurements": {"summary": "Against measurements on chalcogenide films and glasses, this method's mean error, and its root-mean-square error in a change, were: density 3% low and 4% (32 cases, and 1 with no value); Young's modulus 14% low and 20% (32 cases); index 7% high and 11% (18 cases); dielectric constant κ 4% high and 24% (8 cases, and 2 with no value); Tauc gap 22% low and 29% (27 cases). Over amorphous materials of all sorts, they were 1% high and 2% for 50 bond lengths, and 1% high and 13% for 53 coordination numbers. Between like materials the Tauc gap did no better than predicting no change. There were too few cases to judge dielectric constant κ. No formation energy or thermal conductivity was compared.", "properties": {"density": {"bar": "met", "least_change_taken_as_resolved": "10%"}, "Young's modulus": {"bar": "missed, with an error in a change of 20%, against a bar of 13% and 44% for predicting no change", "least_change_taken_as_resolved": "22%"}, "refractive index": {"bar": "missed, with an error in a change of 11%, against a bar of 3.5% and 22% for predicting no change", "least_change_taken_as_resolved": "13%"}, "mean bond length": {"bar": "missed, with an error in a change of 2.7% among films, against a bar of 2% and 22% for predicting no change", "least_change_taken_as_resolved": "4%"}, "mean coordination number": {"bar": "missed, with an error in a change of 13% (15% among films), against a bar of 10% and 69% for predicting no change", "least_change_taken_as_resolved": "17%"}}, "failed": {"Tauc gap, between like materials": "an error in a change of 29%, against a bar of 9% and 24% for predicting no change"}}, "atoms_in_the_cell": {"Se": 16, "Si": 17, "Te": 67}, "density_g_per_cm3": 4.837, "youngs_modulus_gpa": 15.829, "mean_coordination": 2.4, "mean_bond_length_angstrom": 2.588, "formation_energy_ev_per_atom": -0.021, "bulk_modulus_gpa": 12.782, "shear_modulus_gpa": 6.118, "failures": [], "structure_from_the_learned_potential": {"cubic_cell_side_angstrom": 15.234, "positions_angstrom": {"Se": [[13.947, 9.563, 7.728], [11.989, 12.352, 7.042], [1.306, 0.969, 12.502], [13.537, 2.9, 0.754], [4.698, 10.021, 10.614], [7.046, 2.206, 14.837], [8.248, 14.474, 1.56], [10.266, 3.477, 13.978], [12.688, 10.194, 4.103], [0.718, 8.938, 4.577], [6.083, 2.205, 2.939], [12.691, 11.644, 10.719], [0.255, 12.665, 5.229], [3.25, 2.466, 0.473], [0.188, 15.125, 0.738], [13.047, 15.151, 11.297]], "Si": [[14.905, 10.848, 3.961], [2.489, 13.116, 4.608], [7.811, 1.479, 1.624], [14.294, 13.245, 11.12], [3.049, 4.671, 15.046], [9.906, 5.623, 14.747], [12.481, 3.99, 14.264], [14.281, 1.272, 12.667], [1.313, 14.517, 14.057], [13.532, 11.633, 8.586], [5.397, 3.097, 0.929], [13.649, 0.881, 14.908], [7.263, 3.668, 9.353], [10.456, 15.131, 1.879], [2.946, 9.517, 4.758], [8.843, 1.92, 9.097], [12.227, 10.162, 6.344]], "Te": [[12.887, 5.875, 3.161], [15.122, 11.636, 1.572], [1.123, 5.679, 1.116], [1.191, 3.269, 4.184], [2.361, 8.137, 1.032], [0.341, 13.077, 8.933], [13.767, 7.364, 11.206], [5.606, 2.883, 7.57], [2.552, 2.284, 8.731], [11.291, 0.658, 5.939], [2.895, 1.13, 5.889], [4.351, 12.193, 13.032], [10.058, 2.363, 2.397], [7.644, 11.708, 11.246], [14.967, 2.371, 8.623], [8.371, 6.74, 13.132], [7.645, 0.276, 7.599], [9.528, 0.798, 11.252], [1.853, 7.995, 8.342], [3.679, 14.155, 14.839], [14.519, 0.414, 6.768], [6.902, 11.148, 7.445], [10.364, 9.084, 9.462], [8.767, 9.211, 14.681], [0.369, 12.386, 13.08], [9.031, 4.321, 6.479], [11.029, 8.984, 12.747], [3.868, 13.386, 10.544], [0.705, 5.595, 5.741], [11.098, 2.687, 8.338], [5.283, 5.584, 0.576], [13.762, 3.661, 12.104], [7.608, 9.129, 3.576], [14.02, 2.033, 4.52], [4.752, 5.971, 11.59], [10.585, 7.437, 3.052], [6.984, 12.796, 5.26], [12.336, 10.844, 14.324], [8.702, 1.279, 5.153], [3.585, 11.356, 3.183], [5.102, 0.582, 11.025], [11.424, 6.496, 10.006], [14.934, 9.184, 0.428], [6.523, 3.67, 11.736], [9.108, 12.172, 8.974], [2.805, 8.414, 10.952], [9.061, 11.493, 3.912], [10.245, 8.655, 6.63], [10.323, 11.381, 0.908], [6.466, 9.599, 1.152], [12.34, 6.39, 14.958], [7.152, 8.957, 10.213], [11.491, 14.825, 14.801], [7.369, 14.621, 12.253], [8.785, 5.74, 1.824], [8.257, 5.914, 8.698], [3.676, 13.742, 6.763], [2.49, 4.812, 12.564], [13.245, 5.742, 5.946], [2.753, 15.165, 3.24], [3.682, 10.208, 7.042], [5.488, 7.042, 6.375], [3.8, 5.01, 7.668], [3.956, 7.363, 3.932], [0.224, 5.966, 9.519], [11.658, 13.933, 3.699], [6.955, 5.345, 4.758]]}}, "structure_relaxed_by_dft": {"cubic_cell_side_angstrom": 15.23, "positions_angstrom": {"Se": [[13.923, 9.451, 7.72], [12.067, 12.352, 7.143], [1.365, 0.925, 12.575], [13.465, 2.829, 0.695], [4.636, 10.077, 10.736], [6.958, 2.131, 14.753], [8.263, 14.435, 1.473], [10.218, 3.536, 13.867], [12.565, 10.204, 4.137], [0.6, 8.853, 4.535], [6.049, 2.146, 2.869], [12.815, 11.483, 10.783], [0.168, 12.582, 5.216], [3.17, 2.496, 0.49], [0.155, 15.079, 0.775], [13.16, 15.01, 11.271]], "Si": [[14.798, 10.765, 3.938], [2.353, 13.053, 4.544], [7.776, 1.432, 1.532], [14.403, 13.102, 11.16], [3.094, 4.636, 14.82], [9.978, 5.661, 14.741], [12.452, 3.915, 14.176], [14.329, 1.171, 12.661], [1.36, 14.471, 14.137], [13.617, 11.522, 8.629], [5.348, 3.047, 0.874], [13.638, 0.807, 14.873], [7.35, 3.715, 9.248], [10.469, 15.136, 1.748], [2.817, 9.49, 4.637], [8.922, 1.98, 8.928], [12.207, 10.173, 6.401]], "Te": [[13.021, 5.802, 3.279], [15.038, 11.629, 1.597], [1.114, 5.795, 0.674], [1.058, 3.715, 4.117], [2.338, 8.21, 1.02], [0.467, 12.922, 8.989], [13.575, 7.223, 11.306], [5.647, 2.906, 7.477], [2.647, 2.198, 8.934], [11.3, 0.64, 5.736], [3.127, 1.009, 6.028], [4.39, 12.137, 13.211], [10.017, 2.355, 2.292], [7.636, 11.903, 11.344], [15.126, 2.273, 8.657], [8.556, 6.945, 12.997], [7.716, 0.219, 7.548], [9.761, 0.937, 11.064], [1.776, 8.059, 8.68], [3.715, 14.149, 14.982], [14.775, 0.462, 6.624], [6.814, 11.088, 7.564], [10.269, 9.08, 9.487], [8.488, 9.692, 14.554], [0.484, 12.312, 13.148], [9.06, 4.484, 6.308], [10.714, 8.894, 12.834], [4.075, 13.519, 10.768], [0.687, 5.537, 6.208], [11.125, 2.807, 8.066], [5.281, 5.546, 0.466], [13.717, 3.517, 12.016], [7.761, 9.195, 3.755], [14.005, 2.239, 4.621], [5.006, 6.057, 11.533], [10.808, 7.438, 2.998], [6.694, 12.752, 5.34], [12.337, 10.857, 14.465], [8.679, 1.202, 5.081], [3.468, 11.353, 3.062], [5.267, 0.676, 11.31], [11.192, 6.411, 10.08], [14.532, 9.246, 0.357], [6.85, 3.834, 11.691], [9.048, 12.125, 8.995], [2.845, 8.389, 11.276], [8.954, 11.675, 4.094], [10.18, 8.725, 6.68], [10.32, 11.219, 1.031], [6.498, 9.379, 1.366], [12.437, 6.298, 14.974], [7.02, 8.992, 10.258], [11.441, 14.826, 14.643], [7.716, 14.731, 12.277], [8.876, 5.827, 1.814], [8.251, 5.964, 8.506], [3.624, 13.435, 6.722], [2.843, 4.515, 12.285], [13.152, 5.814, 6.084], [2.499, 0.069, 3.442], [3.591, 10.217, 6.926], [5.276, 7.031, 6.324], [3.738, 4.929, 7.801], [3.83, 7.396, 3.666], [0.084, 5.986, 9.525], [11.781, 13.959, 3.495], [6.806, 5.45, 4.688]]}}, "run_times": ["melt and quench on a learned NEP in LAMMPS, and an anneal on PET-MAD-S 1.6, 6 runs (100 atoms): 1,160 to 1,190 s each on 4 vCPUs (AMD EPYC).", "r²SCAN+rVV10 relaxation in VASP, 6 runs (100 atoms): 835 to 2,710 s each on 16 vCPUs (AMD EPYC, Intel Xeon).", "r²SCAN response to a field in VASP, with no result, 3 runs: 162 to 14,499 s each on 16 vCPUs (AMD EPYC).", "r²SCAN+rVV10 elastic constants in VASP, 6 runs (100 atoms): 964 to 1,635 s each on 16 vCPUs (AMD EPYC, Intel Xeon).", "HSE06 levels in VASP, 4 runs (100 atoms): 161 to 298 s each on 16 vCPUs (AMD EPYC, Intel Xeon).", "r²SCAN optical spectrum in VASP, 4 runs (100 atoms): 694 to 1,515 s each on 16 vCPUs (AMD EPYC, Intel Xeon).", "r²SCAN response to a field in VASP (100 atoms): 3,883 s on 16 vCPUs (AMD EPYC).", "r²SCAN+rVV10 force constants in VASP (100 atoms): 752 s on 16 vCPUs (AMD EPYC)."]}